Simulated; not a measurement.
{"subject": "A step of wet etching: the Al–N bond of [Al(OH)₃–NH₂]⁻, attacked in water by F⁻, with 3 further water molecules", "context": "The cluster is a free molecule that stands for one site of AlN in an alkali, with no lattice to hold it. A metal starts with at most four neighbours here, fewer than it has in many solids, and so may react far more easily than its film. Its levels include its uptake of water, which is taken to be fast, so they aren't like for like with a nonmetal's. It can take up only the case's own few waters, which it shares with any second metal, so it may still have too few. The etchant is met in ammonium fluoride and buffered HF. Clusters and etchants are crossed systematically, so this needn't be a workable etch, and one step's rate isn't a film's etch rate.", "cluster_smiles": "[OH][Al-:1]([OH])([OH])[NH2:2]", "etchant_smiles": "[F-:3]", "numbered_atoms": "1 is the centre, 2 leaves it, and 3 or an atom like it attacks. Protons on N, O, S and halogens are free to move, so the names are of the starting forms.", "total_charge": -2, "method": {"search": "A learned potential (OrbMol-v2), with a correction for the solvent that we fitted to DFT, searched at random for the complexes, intermediates and saddles, with protons passing directly or by way of the other molecules. It kept only paths on which the named etchant breaks the named bond, though a water may bind the centre too, and which leave the cluster's other bonds whole. So an attack by another of the molecules, on another bond or on a capping group may be faster. Most of that search ran on a quicker network that we taught to copy the potential, which then refined the lowest. A second search tried more of the waters on each metal, and other ways of sharing them and their protons, at the minima and saddles of the likelier paths, and a third did so again at those that then seemed to decide the barrier. DFT converged those that seemed clearly lower, and ωB97M-V chose among them. B3LYP-D4 binds each of a metal's ligands about 10 kJ/mol more weakly than ωB97M-V. That, and its liking for H₃O⁺, were then allowed for in choosing those forms, the paths and the side wells. All structures are closed shells, so no path by way of radicals, or of the solid's own electrons and holes, was searched.", "structures_and_vibrations": "B3LYP-D4 in PySCF, in a C-PCM continuum of water with SMD's radii (but at least 2 Å for metals), then converged the lowest candidates, followed each saddle downhill to both its ends by relaxations in short steps, and gave the vibrations, by differences of its forces. Its basis is def2-SVP on H to F, and def2-TZVP on heavier atoms without the main groups' f functions, with diffuse functions on N, chalcogens and halogens. Every structure, vibration and energy here is from DFT or beyond. ", "energies": "Final energies are single points by PySCF, in the def2-TZVPD basis with density fitting, in SMD's continuum of water at 25 °C, with SMD18's radii for Br and I and at least 2 Å for each metal. Elements past Kr have def2's scalar-relativistic core potentials, and there is no other relativity, no spin–orbit coupling and no counterpoise correction. The second continuum is C-PCM, with 1.2 times the van der Waals radii (1.32 Å for H, and at least 2.4 Å for metals) and no surface tensions. The values in a vacuum are on the same structures. There most ions with two or more negative charges don't bind their last electrons, which only the basis holds in. CCSD(T) is a composite estimate of its basis limit in a vacuum, with ωB97M-V's solvation energy added: Hartree–Fock in quadruple zeta, MP2's correlation extrapolated from triple and quadruple zeta (both by PySCF), and Psi4's DLPNO-CCSD(T) less its local MP2 in triple zeta, with its normal cut-offs, but for a tight one on pairs and looser ones on triples. The bases are jun-cc-pV(n+d)Z for H, B to F and Al to Cl, cc-pwCVnZ for the d block, and aug-cc-pwCVnZ less its highest diffuse shell for the heavier p block, with core potentials from Cu on. The d block's outer cores and the heavier p block's d shells are correlated, and other cores are frozen. On 14 small reactions of ours, the local approximation was 0.014 eV (0.6% of their mean size) from canonical CCSD(T) on average, and at most 0.04 eV (3%), and bound every complex a little too weakly.", "charges_and_bond_orders": "Charges, Wiberg's bond orders (both in intrinsic atomic orbitals) and frontier levels are ωB97M-V's in SMD. Atoms are numbered by their lines in that point's own structure, and angles are in degrees.", "free_energies": "A free energy adds to each method's energy the zero-point and thermal terms of a rigid rotor and harmonic oscillator, with Grimme's free-rotor entropy for soft modes, at 1 mol/L. Each state is the lowest arrangement that was found for it, with no symmetry number or entropy of conformers, so values are for one bond. Changes of conformer and of hydrogen bonds, the moves of protons away from an intermediate's centre or within the reactants' and products' complexes, and a metal's uptake of water are all taken to be fast.", "barriers_and_rates": "The barrier is the largest rise in free energy along the path, from the separate reactants, their complex, or any intermediate that is reached before that rise's top. B3LYP-D4, with estimated thermal terms, judges which minima off the path are so reached. But where such a minimum seemed deep enough to raise the barrier, and its way in lay within about 30 kJ/mol of that top, ωB97M-V at 25 °C settles it for all methods. Every method's barrier is along the path that is lowest by ωB97M-V, which needn't be its own lowest. Rates are Eyring's, with no tunnelling or recrossing. The continuum is that of pure water at 25 °C at every temperature, which is a rough stand-in for a hot or concentrated bath, and its own entropy is counted in the energy. Bringing molecules together costs a gas's entropy here, so a barrier from the separate reactants probably grows too fast with temperature, by roughly 15 kJ/mol in 100 K, and these rates give no reliable activation energy."}, "known_errors": "These calculations missed their check against measurements, in every method. On 31 measured rates of molecules in water, ωB97M-V's barriers are 13 kJ/mol (17%) off on average, which is over a hundredfold in rate. It orders 49 of 53 clearly different pairs of molecules' rates rightly, but its differences are about as far off as the measured ones are large. Against 19 etch rates of Si, Ge and their compounds, each taken as one site's barrier, it's 27 kJ/mol (30%) off, and orders only 16 of 21 clear pairs rightly, so it doesn't predict selectivities. Its 22 activation energies are 30 kJ/mol (51%) too low on average. No molecule tested an oxidation, fluoride's attack on Si, or any bond of Si or Ge but Si–O, and nothing tested HfO₂, ZrO₂, a low-k film or any III–V compound but AlN. For metals, ωB97M-V's barriers are 15 kJ/mol (29%) too low on average for eight exchanges on dissolved Al and Ga. Against nine etch rates of metals' oxides they are 44 (54%) too low, and order only 8 of 14 clear pairs rightly. In our own tests, three new searches in place of the one, with an earlier and less thorough way of following them up, moved 102 barriers by 4 kJ/mol (6%) on average, 13 of them by over 10, and by at most 26. Converging and vibrating the structures again in a triple-zeta basis on every atom moved 21 smaller cases' barriers by 1.2 kJ/mol (1.4%) on average, and by at most 4. The forces leave out the grid's response. Adding it, on a finer grid, moved 34 structures' free energies by 0.3 kJ/mol on average (0.4% of a typical barrier), and by at most 3.", "separate_reactants": {"about": "The zero of every level is the cluster alone at 1 mol/L, and the etchant together with its waters at 1 mol/L, each in the continuum. Its metal has taken up no more water there, so the other levels include any that it then binds.", "cluster": {"centre": "Al2", "centre's_charge": 1.45, "centre's_neighbours": [{"atoms": "Al2–N1", "group": "NH₂, which leaves", "length_ang": 1.832, "bond_order": 0.68, "charge": -1.14, "hydrogen_bonds_accepted": 0}, {"atoms": "Al2–O3", "group": "OH", "length_ang": 1.779, "bond_order": 0.58, "charge": -1.02, "hydrogen_bonds_accepted": 0, "angle_from_the_leaving_atom": 110}, {"atoms": "Al2–O4", "group": "OH", "length_ang": 1.782, "bond_order": 0.59, "charge": -1.02, "hydrogen_bonds_accepted": 0, "angle_from_the_leaving_atom": 108}, {"atoms": "Al2–O5", "group": "OH", "length_ang": 1.781, "bond_order": 0.58, "charge": -1.02, "hydrogen_bonds_accepted": 0, "angle_from_the_leaving_atom": 118}], "highest_filled_eV": -8.78, "lowest_empty_eV": 0.698}, "etchant_with_its_waters": {"molecules": "F⁻ + 3 H₂O", "highest_filled_eV": -11.043, "imaginary_modes_counted_as_real_per_cm": ["44i"]}}, "mechanism": "binding first: the metal takes a new group, beside its waters or in place of one, and the bond breaks afterwards", "lowest_path_found": [{"point": "the reactants' complex", "molecules": "AlH₇NO₄⁻ + F⁻ + 2 H₂O", "free_energy_at_25_C_kJ_per_mol": {"ωB97M-V": -9.8, "PBE0-D3(BJ)": -8.3, "r²SCAN-D4": -19.3, "LC-ωPBE-D3(BJ)": -6.6, "CCSD(T)": -4.8, "ωB97M-V in C-PCM": -5.1}, "energy_without_thermal_terms_by_ωB97M-V_kJ_per_mol": -97.0, "centre": "Al2", "centre's_charge": 1.42, "centre's_neighbours": [{"atoms": "Al2–N5", "group": "NH₃, which leaves", "length_ang": 2.097, "bond_order": 0.31, "charge": -0.81, "hydrogen_bonds_accepted": 0}, {"atoms": "Al2–O1", "group": "OH", "length_ang": 1.811, "bond_order": 0.56, "charge": -1.02, "hydrogen_bonds_accepted": 0, "angle_from_the_leaving_atom": 85}, {"atoms": "Al2–O3", "group": "OH", "length_ang": 1.821, "bond_order": 0.53, "charge": -0.96, "hydrogen_bonds_accepted": 1, "angle_from_the_leaving_atom": 86}, {"atoms": "Al2–O4", "group": "OH", "length_ang": 1.822, "bond_order": 0.53, "charge": -0.96, "hydrogen_bonds_accepted": 1, "angle_from_the_leaving_atom": 86}, {"atoms": "Al2–O8", "group": "OH", "length_ang": 1.868, "bond_order": 0.52, "charge": -1.03, "hydrogen_bonds_accepted": 0, "angle_from_the_leaving_atom": 177}]}, {"point": "saddle 1", "what": "Between the two ends of its descents, Al2–F6 forms.", "unstable_mode_per_cm": "144i", "that_mode_mostly_changes": ["Al2–F6"], "free_energy_at_25_C_kJ_per_mol": {"ωB97M-V": 28.9, "PBE0-D3(BJ)": 39.5, "r²SCAN-D4": 20.1, "LC-ωPBE-D3(BJ)": 36.3, "CCSD(T)": 40.1, "ωB97M-V in C-PCM": 48.1}, "energy_without_thermal_terms_by_ωB97M-V_kJ_per_mol": -57.4, "centre": "Al2", "centre's_charge": 1.39, "centre's_neighbours": [{"atoms": "Al2–N5", "group": "NH₃, which leaves", "length_ang": 2.078, "bond_order": 0.32, "charge": -0.79, "hydrogen_bonds_accepted": 0}, {"atoms": "Al2–O1", "group": "OH", "length_ang": 1.858, "bond_order": 0.51, "charge": -1.05, "hydrogen_bonds_accepted": 0, "angle_from_the_leaving_atom": 89}, {"atoms": "Al2–O3", "group": "OH", "length_ang": 1.883, "bond_order": 0.48, "charge": -0.97, "hydrogen_bonds_accepted": 1, "angle_from_the_leaving_atom": 169}, {"atoms": "Al2–O4", "group": "OH", "length_ang": 1.872, "bond_order": 0.48, "charge": -0.97, "hydrogen_bonds_accepted": 1, "angle_from_the_leaving_atom": 85}, {"atoms": "Al2–F6", "group": "F", "length_ang": 2.406, "bond_order": 0.19, "charge": -0.7, "hydrogen_bonds_accepted": 2, "angle_from_the_leaving_atom": 79}, {"atoms": "Al2–O8", "group": "OH", "length_ang": 1.85, "bond_order": 0.52, "charge": -1.03, "hydrogen_bonds_accepted": 0, "angle_from_the_leaving_atom": 90}]}, {"point": "intermediate 1", "what": "an intermediate with the bond whole, and a new group other than water on the metal", "molecules": "AlH₆NO₃F⁻ + OH⁻ + 2 H₂O", "free_energy_at_25_C_kJ_per_mol": {"ωB97M-V": -4.6, "PBE0-D3(BJ)": -5.1, "r²SCAN-D4": -16.8, "LC-ωPBE-D3(BJ)": -0.3, "CCSD(T)": -0.8, "ωB97M-V in C-PCM": -3.8}, "energy_without_thermal_terms_by_ωB97M-V_kJ_per_mol": -87.4, "centre": "Al2", "centre's_charge": 1.46, "centre's_neighbours": [{"atoms": "Al2–N5", "group": "NH₃, which leaves", "length_ang": 2.069, "bond_order": 0.32, "charge": -0.81, "hydrogen_bonds_accepted": 0}, {"atoms": "Al2–O1", "group": "OH", "length_ang": 1.812, "bond_order": 0.54, "charge": -0.96, "hydrogen_bonds_accepted": 1, "angle_from_the_leaving_atom": 87}, {"atoms": "Al2–O3", "group": "OH", "length_ang": 1.811, "bond_order": 0.54, "charge": -0.96, "hydrogen_bonds_accepted": 1, "angle_from_the_leaving_atom": 87}, {"atoms": "Al2–O4", "group": "OH", "length_ang": 1.805, "bond_order": 0.57, "charge": -1.02, "hydrogen_bonds_accepted": 0, "angle_from_the_leaving_atom": 87}, {"atoms": "Al2–F6", "group": "F", "length_ang": 1.823, "bond_order": 0.45, "charge": -0.72, "hydrogen_bonds_accepted": 0, "angle_from_the_leaving_atom": 179}], "imaginary_modes_counted_as_real_per_cm": ["7i"]}, {"point": "saddle 2", "what": "Between the two ends of its descents, Al2–N5 breaks.", "unstable_mode_per_cm": "109i", "that_mode_mostly_changes": ["Al2–N5"], "free_energy_at_25_C_kJ_per_mol": {"ωB97M-V": 4.4, "PBE0-D3(BJ)": 6.3, "r²SCAN-D4": -5.1, "LC-ωPBE-D3(BJ)": 12.7, "CCSD(T)": 7.7, "ωB97M-V in C-PCM": 7.3}, "energy_without_thermal_terms_by_ωB97M-V_kJ_per_mol": -66.4, "centre": "Al2", "centre's_charge": 1.47, "centre's_neighbours": [{"atoms": "Al2–N5", "group": "NH₃, which leaves", "length_ang": 2.78, "bond_order": 0.14, "charge": -0.83, "hydrogen_bonds_accepted": 0}, {"atoms": "Al2–O1", "group": "OH", "length_ang": 1.756, "bond_order": 0.63, "charge": -1.05, "hydrogen_bonds_accepted": 0, "angle_from_the_leaving_atom": 82}, {"atoms": "Al2–O3", "group": "OH", "length_ang": 1.77, "bond_order": 0.61, "charge": -1.0, "hydrogen_bonds_accepted": 0, "angle_from_the_leaving_atom": 80}, {"atoms": "Al2–O4", "group": "OH", "length_ang": 1.782, "bond_order": 0.56, "charge": -0.97, "hydrogen_bonds_accepted": 1, "angle_from_the_leaving_atom": 79}, {"atoms": "Al2–F6", "group": "F", "length_ang": 1.769, "bond_order": 0.46, "charge": -0.67, "hydrogen_bonds_accepted": 1, "angle_from_the_leaving_atom": 174}]}, {"point": "the products' complex", "molecules": "AlH₄O₄F²⁻ + NH₃ + 2 H₂O", "free_energy_at_25_C_kJ_per_mol": {"ωB97M-V": -15.1, "PBE0-D3(BJ)": -11.4, "r²SCAN-D4": -25.1, "LC-ωPBE-D3(BJ)": -6.5, "CCSD(T)": -10.5, "ωB97M-V in C-PCM": -12.2}, "energy_without_thermal_terms_by_ωB97M-V_kJ_per_mol": -97.6, "centre": "Al2", "centre's_charge": 1.43, "centre's_neighbours": [{"atoms": "Al2–N5", "group": "NH₃, which leaves", "length_ang": 4.04, "bond_order": 0, "charge": -0.85, "hydrogen_bonds_accepted": 1}, {"atoms": "Al2–O1", "group": "OH", "length_ang": 1.834, "bond_order": 0.51, "charge": -0.96, "hydrogen_bonds_accepted": 1}, {"atoms": "Al2–O3", "group": "OH", "length_ang": 1.827, "bond_order": 0.54, "charge": -0.99, "hydrogen_bonds_accepted": 1}, {"atoms": "Al2–O4", "group": "OH", "length_ang": 1.823, "bond_order": 0.56, "charge": -1.02, "hydrogen_bonds_accepted": 0}, {"atoms": "Al2–F6", "group": "F", "length_ang": 1.853, "bond_order": 0.41, "charge": -0.73, "hydrogen_bonds_accepted": 0}, {"atoms": "Al2–O8", "group": "OH", "length_ang": 1.895, "bond_order": 0.44, "charge": -0.97, "hydrogen_bonds_accepted": 1}]}], "barrier": {"at_25_C_kJ_per_mol": {"ωB97M-V": 38.7, "PBE0-D3(BJ)": 47.8, "r²SCAN-D4": 39.4, "LC-ωPBE-D3(BJ)": 42.9, "CCSD(T)": 44.8, "ωB97M-V in C-PCM": 53.2}, "range_over_the_methods_kJ_per_mol": 14.5, "that_range_as_percent_of_ωB97M-V's_barrier": 37, "by_ωB97M-V_it_runs": "from the reactants' complex to saddle 1", "its_parts_by_ωB97M-V_kJ_per_mol": {"energy_in_a_vacuum": 80.8, "the_continuum": -41.2, "zero_point_energy": -3.9, "thermal_enthalpy": -0.5, "minus_T_times_entropy": 3.5}, "the_same_rise_by_the_structures'_B3LYP-D4_kJ_per_mol": 47.1}, "rates": [{"celsius": 25, "barrier_by_ωB97M-V_kJ_per_mol": 38.7, "log10_of_the_rate_per_second_with_1_mol_per_L_of_etchant": {"ωB97M-V": 6.0, "PBE0-D3(BJ)": 4.4, "r²SCAN-D4": 5.9, "LC-ωPBE-D3(BJ)": 5.3, "CCSD(T)": 4.9, "ωB97M-V in C-PCM": 3.5}}, {"celsius": 80, "barrier_by_ωB97M-V_kJ_per_mol": 41.6, "log10_of_the_rate_per_second_with_1_mol_per_L_of_etchant": {"ωB97M-V": 6.7, "PBE0-D3(BJ)": 5.2, "r²SCAN-D4": 7.0, "LC-ωPBE-D3(BJ)": 5.6, "CCSD(T)": 5.1, "ωB97M-V in C-PCM": 3.9}}], "net_reaction": {"about": "That bond's reaction with the neutral reagent, between separate molecules in the continuum with no explicit water, each at 1 mol/L but for water, which is pure. Against eight measured equilibria, ωB97M-V's net reactions are 28 kJ/mol (109%) too favourable for the four in which HF replaces a borate's OH, and 6 (47%) off on average for the rest. Against the NBS tables (Wagman et al., J. Phys. Chem. Ref. Data 11, Suppl. 2, 1982), ωB97M-V in SMD hydrates a lone HF 14 kJ/mol (43%) too weakly, and a water 4 kJ/mol (16%) too strongly, which by itself makes the side with HF too high.", "smiles": "F + [NH2][Al-]([OH])([OH])[OH] >> N + [OH][Al-]([OH])([OH])[F]", "free_energy_at_25_C_kJ_per_mol": {"ωB97M-V": -139.9, "PBE0-D3(BJ)": -138.0, "r²SCAN-D4": -143.6, "LC-ωPBE-D3(BJ)": -140.1, "CCSD(T)": -140.2, "ωB97M-V in C-PCM": -143.7}, "energy_without_thermal_terms_by_ωB97M-V_kJ_per_mol": -142.2}, "other_saddles_or_held_points": {"about": "These are the structures' own B3LYP-D4 energies, with no thermal terms, above the reactants' complex. None is on the paths above.", "list": [{"between": ["intermediate 1", "an intermediate with the bond whole, and a new group other than water on the metal"], "is_a_saddle": true, "energy_kJ_per_mol": 52.5, "changing_bonds_ang": ["N–H 1.41", "O–H 1.14"]}, {"between": ["the reactants' complex", "an intermediate with the bond whole, and a new group other than water on the metal"], "is_a_saddle": true, "energy_kJ_per_mol": 70.2, "changing_bonds_ang": ["Al–F 2.49"]}]}, "starts_in_the_search": 9822, "doubts": ["With a charge of -2, the continuum's errors are likely to be much larger than usual."], "series": ["[M(OH)₃–NH₂]⁻, in which what changes is the element M", "[Al(OH)₃–NH₂]⁻ with each etchant"], "structures_ang": {"the separate cluster": ["N -0.769 0.861 0.921", "Al 0.223 -0.254 -0.141", "O -0.283 -1.943 0.098", "O 0.084 0.302 -1.828", "O 1.969 -0.392 0.179", "H -0.775 1.870 0.774", "H -0.891 0.688 1.918", "H -1.234 -2.110 0.071", "H -0.803 0.553 -2.120", "H 2.479 0.426 0.128"], "the reactants' complex": ["O 2.021 1.249 1.600", "Al 1.194 0.566 0.140", "O 1.163 -1.234 -0.131", "O 0.048 1.605 -0.823", "N -0.428 0.244 1.430", "F -2.816 -1.033 0.364", "O -1.022 -2.849 -0.172", "O 2.683 0.886 -0.941", "O -2.430 0.720 -1.527", "H 2.917 1.552 1.403", "H 1.868 -1.534 -0.721", "H 0.482 2.026 -1.576", "H -1.267 -0.198 1.019", "H -0.738 1.127 1.842", "H -0.202 -2.290 -0.169", "H -1.747 -2.195 0.025", "H 2.568 0.613 -1.861", "H -0.149 -0.348 2.216", "H -1.526 1.054 -1.295", "H -2.620 0.041 -0.823"], "saddle 1": ["O 0.211 1.686 1.450", "Al 0.575 0.044 0.659", "O -0.584 -0.918 1.789", "O 0.554 -1.399 -0.534", "N 1.588 1.040 -0.858", "F -1.254 0.907 -0.645", "O -0.679 -0.540 -2.747", "O 2.178 -0.257 1.531", "O -2.894 -0.835 0.398", "H -0.558 2.039 0.981", "H -0.770 -0.412 2.591", "H 0.063 -2.143 -0.162", "H 2.145 0.429 -1.459", "H 0.904 1.507 -1.456", "H -0.144 -1.028 -2.062", "H -1.044 0.149 -2.139", "H 2.085 -0.875 2.268", "H 2.215 1.762 -0.497", "H -2.146 -1.028 1.024", "H -2.443 -0.126 -0.131"], "intermediate 1": ["O 0.377 0.744 -1.812", "Al 0.042 1.587 -0.243", "O -1.386 1.131 0.774", "O 1.288 2.697 0.445", "N 1.061 0.040 0.680", "F -0.868 2.932 -1.071", "O -1.902 -1.365 1.771", "O -0.109 -2.703 0.372", "O 0.456 -1.977 -2.101", "H -0.015 1.202 -2.567", "H -2.165 1.673 0.593", "H 1.130 3.619 0.205", "H 1.130 0.194 1.688", "H 0.642 -0.902 0.555", "H 0.562 -3.206 0.854", "H -1.751 -0.447 1.433", "H -1.215 -1.915 1.278", "H 0.269 -2.292 -1.161", "H 2.023 -0.022 0.338", "H 0.430 -0.990 -2.031"], "saddle 2": ["O 1.020 0.594 -0.548", "Al 0.700 -0.331 0.910", "O 1.930 -0.192 2.175", "O -1.004 -0.554 1.380", "N 0.106 2.199 1.900", "F 1.021 -2.003 0.431", "O -0.407 -0.292 -2.704", "O 0.785 -2.588 -2.259", "O -2.434 -0.631 -1.042", "H 0.528 0.319 -1.365", "H 1.904 0.639 2.665", "H -1.382 0.214 1.828", "H 0.913 2.794 1.698", "H -1.963 -0.615 -0.178", "H -0.148 2.378 2.875", "H -0.457 0.173 -3.550", "H -0.662 2.564 1.332", "H 0.338 -1.724 -2.529", "H 0.919 -2.469 -1.297", "H -1.706 -0.474 -1.721"], "the products' complex": ["O -1.602 -0.839 -0.471", "Al -1.317 0.125 1.063", "O -0.200 1.569 1.107", "O -2.226 -0.311 2.582", "N 1.698 1.443 -1.281", "F -2.722 1.234 0.583", "O 1.643 -2.312 -0.323", "O 0.129 -1.038 1.449", "O 0.363 -0.751 -2.342", "H -2.392 -0.505 -0.916", "H -0.690 2.388 0.953", "H -1.749 -0.969 3.103", "H 1.121 1.567 -0.436", "H 2.653 1.252 -0.973", "H 1.322 -1.893 -1.149", "H 1.093 -1.846 0.377", "H 0.666 -0.723 2.188", "H 1.721 2.340 -1.771", "H -0.389 -0.788 -1.689", "H 0.877 0.057 -2.054"]}, "run_times": ["search by a learned potential (OrbMol-v2) plus a model of solvation, 5 runs (10 to 20 atoms): 97 to 915 s each on 16 vCPUs (Intel Xeon).", "convergence of saddles, with the descents to their ends, by B3LYP-D4 in C-PCM water, in PySCF, 4 runs (20 atoms): 351 to 483 s each on 8 vCPUs (AMD EPYC, Intel Xeon).", "relaxation of the lowest candidates by B3LYP-D4 in C-PCM water, in PySCF, 3 runs (20 atoms): 236 to 327 s each on 8 vCPUs (AMD EPYC, Intel Xeon).", "vibrations by B3LYP-D4 in C-PCM water, in PySCF, 5 runs (20 atoms): 278 to 412 s each on 16 vCPUs (AMD EPYC, Intel Xeon).", "def2-TZVPD single points in PySCF, in four functionals in SMD water, and in ωB97M-V also in C-PCM and a vacuum, 12 runs (2 to 20 atoms): 11 to 537 s each on 4 vCPUs (AMD EPYC, Intel Xeon).", "search by a learned potential (OrbMol-v2) plus a model of solvation, 4 runs (2 to 10 atoms): 11 to 145 s each on 4 vCPUs (AMD EPYC, Intel Xeon).", "relaxation of the lowest candidates by B3LYP-D4 in C-PCM water, in PySCF, 5 runs (2 to 10 atoms): 12 to 149 s each on 4 vCPUs (AMD EPYC, Intel Xeon).", "vibrations by B3LYP-D4 in C-PCM water, in PySCF, 5 runs (2 to 10 atoms): 7 to 147 s each on 4 vCPUs (AMD EPYC, Intel Xeon)."]}